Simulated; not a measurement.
{"formula": "CuNiSeS", "space_group": "R3m", "property": "plasma frequency and Fermi velocity", "method": {"name": "r²SCAN", "program": "The DFT code and BoltzTraP2 26.3.1", "known_error": "In our tests on 28 metals, its plasma frequencies missed the measured ones by 13% in the median and were mostly too high, most of all in the magnets Fe and FeSn, at 1.7 and 2.6 times the measured."}, "notes": ["BoltzTraP2 interpolated the bands from 396 irreducible k-points. The sums over the Fermi surface are at 300 K, without spin–orbit coupling, averaged over magnetic domains. The plasma frequency is Drude's, unscreened. All electrons are taken to have one mean free path λ, which isn't calculated. Correlations that make electrons heavier are left out.", "These are the figures of the magnetic order that is given, and can change much with that order.", "The remaining notes are on the crystal's structure and ground state.", "Without a U, r²SCAN can turn an insulating sulfide or selenide with moments into a metal, as r²SCAN did GaV₄S₈ in our tests, though most such metals had no gap in HSE06 either.", "r²SCAN can give a metal moments that are too large, or that the real one lacks, and can choose the wrong order."], "caution": "The crystal's structure or ground state is in some doubt; see the notes after the results.", "structure": {"cell": {"a": 3.722, "c": 18.178}, "sites": [["Cu", "3a", 0, 0, 0], ["Ni", "3a", 0, 0, 0.4863], ["Se", "3a", 0, 0, 0.8674], ["S", "3a", 0, 0, 0.3672]], "relaxed_in": "r²SCAN", "starting_structure": "a calculated one from the Alexandria database"}, "values": {"plasma_frequency_eV": 3.37, "rms_fermi_velocity_1e5_m_per_s": 3.39, "resistivity_times_mean_free_path_1e-16_ohm_m2": 15.6, "lowest_plasma_frequency_eV": 2.17, "highest_plasma_frequency_eV": 3.83, "resistivity_times_mean_free_path_along_best_axis_1e-16_ohm_m2": 12.4, "resistivity_times_mean_free_path_along_worst_axis_1e-16_ohm_m2": 32.4}, "ground_state": {"method": "r²SCAN", "program": "dft", "energy_above_hull_meV_per_atom": 65, "magnetic_order": "antiferromagnetic"}, "notes_on_the_results": {"notes": ["The plasma frequency is 3.83 eV in the ab plane and 2.17 along c, with a root mean square of 3.37. On their own k-mesh, these sums have 0.69 states per eV and atom at the Fermi level.", "The resistivity times λ is 12.4 × 10⁻¹⁶ Ω m² in the ab plane and 32.4 along c, with a harmonic mean of 15.6.", "The remaining notes are on the crystal's structure and ground state.", "In its magnetic order, a distortion strains the crystal by up to 0.4% and shifts atoms by up to 0.02 Å, which is averaged out in the structure that is given."]}, "run_times": {"this_property": ["r²SCAN single point with band energies, 3 runs (8 atoms, 640 k-points, spin-polarised): from 37 s (bands at 168 k-points) to 80 s (bands at 396 k-points) on 16 vCPUs (AMD EPYC), summing to 3.1 min.", "BoltzTraP2, band interpolation and Boltzmann transport, 2 runs (8 atoms, 14 bands): 7 s (168 irreducible k-points) and 7 s (396 irreducible k-points) on 4 vCPUs (AMD EPYC).", "Together these used 51 vCPU-minutes."]}}